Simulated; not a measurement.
{"formula": "Ti4GaC2", "space_group": "Cmcm", "property": "Bader charges", "method": {"name": "r²SCAN, with Bader's analysis of the density", "program": "our DFT code", "known_error": "In our tests on over 100 crystals, our DFT code's and VASP's mean charges of an element differed by 0.01 e in the median, and by about 0.3 e at most, in perchlorates, where our DFT code's match a calculation with all the electrons."}, "notes": ["Sites are numbered by element in the order of the structure's list, and are given only where an element's atoms differ by 0.05 e or more.", "A Bader charge is not an oxidation state: in a salt it's usually smaller, and in an alloy it also counts how the atoms share the space.", "Our own script averages the atoms' charges, and gives any maximum of the density on a bond between two like atoms of a non-metal or metalloid to those atoms.", "Electrons between the atoms, as in an electride, count as an atom's unless the density has a maximum there."], "structure": {"cell": {"a": 3.151, "b": 10.484, "c": 11.01}, "sites": [["Ti", "4a", 0, 0, 0], ["Ti", "4c", 0, 0.4163, 0.25], ["Ti", "8f", 0, 0.259, 0.6043], ["Ga", "4c", 0, 0.1106, 0.25], ["C", "8f", 0, 0.3652, 0.0593]], "relaxed_in": "r²SCAN", "starting_structure": "a calculated one from the Alexandria database"}, "values": {"mean_charges_e": {"Ti": 1.41, "Ga": -1.53, "C": -2.06}, "charges_of_unlike_sites_e": {"Ti1": 1.64, "Ti2": 1.13, "Ti3": 1.43}, "mean_basin_volumes_Å3": {"Ti": 10.2, "Ga": 22.5, "C": 13.8}}, "ground_state": {"method": "r²SCAN", "program": "our DFT code", "energy_above_hull_meV_per_atom": 36, "magnetic_order": "none"}, "run_times": {"this_property": ["Our DFT code, r²SCAN single point with Bader charges (14 atoms, 576 k-points): 13 s on 16 vCPUs (AMD EPYC)."]}}